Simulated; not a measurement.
{"formula": "Mg3Mn2Al18", "space_group": "Fd-3m", "property": "surface energy and work function", "of": {"face": "(1 1 1)", "terminations": ["3 Al, with Mg3Mn at 0.48 Å beneath it as cut", "Mg, with 3 Al at 0.70 Å beneath it as cut"]}, "method": {"name": "r²SCAN on a slab", "program": "dft", "known_error": "In our r²SCAN tests on four faces of Fe and Ni, work functions were 0.25 to 1.0 eV too low, and Fe's mean surface energy matched measurement; other magnets' are untested."}, "notes": ["The slab was started in the crystal's magnetic order, and no other was tried at the face.", "The surface stress is rough: in our test on one face of a metal, it went from 0.8 to 1.9 N/m with the mesh and the thickness.", "The moments are sizes, for each element's outermost atoms, however deep those lie. Each is within a sphere whose radius is about 0.4 of its atom's shortest bond, so a change in that bond at the face changes the value by that alone.", "The cut breaks 23.4 Mg–Al (3.09 to 3.20 Å), 20.1 Al–Al (2.70 to 2.81 Å), 3.3 Mg–Mg (3.12 Å) and 3.3 Mn–Al (2.55 Å) bonds per nm², for the two new faces together.", "The slab's two sides differ, so its energy and stress are their means, and any pair of numbers is in the order of the terminations.", "The slab is bare and stoichiometric. A learned potential (PET-OMat) chose its cut and starting positions, from which r²SCAN relaxed it, with its middle held. A reconstruction may have been missed, and no other thickness was tried.", "The remaining notes are on the crystal's structure and ground state.", "r²SCAN can give a metal moments that are too large, or that the real one lacks, and can choose the wrong order."], "structure": {"origin_choice": 2, "cell": {"a": 14.394}, "sites": [["Mg", "8a", 0.125, 0.125, 0.125], ["Mg", "16c", 0, 0, 0], ["Mn", "16d", 0.5, 0.5, 0.5], ["Al", "48f", 0.488, 0.125, 0.125], ["Al", "96g", 0.0582, 0.0582, 0.326]], "relaxed_in": "r²SCAN", "starting_structure": "a calculated one from the Materials Project", "slab": {"atoms": 92, "thickness_A": 16.6, "surface_cell": {"a": 10.18, "b": 10.18, "gamma": 120.0}}}, "values": {"mean_surface_energy_J_per_m2": 0.99, "work_function_eV": [4.13, 4.07], "mean_tensile_surface_stress_averaged_over_directions_N_per_m": 2.2, "outer_atoms_move_out_from_slab_middle_A": [{"Al": 0.02}, {"Mg": -0.32}], "moment_within_spheres_of_topmost_atoms_μB": [{"Mn": 3.16}, {"Mn": 2.35}], "their_moment_within_spheres_in_the_crystal_μB": [{"Mn": 2.29}, {"Mn": 2.29}]}, "ground_state": {"method": "r²SCAN", "program": "dft", "energy_above_hull_meV_per_atom": 0, "magnetic_order": "ferromagnetic"}, "notes_on_the_results": {"notes": ["Another cut of this face gives 0.94 J/m², as the mean of its two sides."]}, "run_times": {"this_property": ["The learned potential PET-OMat, first guess at the structure, which DFT may not use (46 atoms): 7 s on 4 vCPUs (Intel Xeon).", "The learned potential PET-OMat, screening and relaxations of candidate slabs, 4 runs: from 55 s (at most 96 atoms, 1 face) to 4.0 min (at most 200 atoms, 5 faces) on 16 vCPUs, summing to 8.2 min.", "r²SCAN relaxation in a fixed cell, 6 runs (92 atoms, spin-polarised, cell with vacuum, 5 steps): from 1.9 min (16 k-points) to 5.0 min (12 k-points) on 16 vCPUs (AMD EPYC), summing to 18 min.", "r²SCAN single point, 9 runs (spin-polarised): from 2.0 min (46 atoms, 288 k-points) to 4.9 min (92 atoms, 24 k-points, cell with vacuum) on 16 vCPUs (AMD EPYC), summing to 29 min.", "Together these used 15 vCPU-hours.", "These runs were for 6 cuts of its faces together."]}}